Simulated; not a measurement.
{"formula": "Ag2Ga2Te3S", "space_group": "C2", "property": "quasiparticle band gap", "method": {"name": "G₀W₀ from r²SCAN with the DFT code's correction for the incomplete basis, without phonons or spin–orbit coupling, but for the values that name the coupling", "program": "The DFT code, with the basis correction from", "known_error": "In our tests on 29 compounds of Ag, G₀W₀ from r²SCAN with the basis correction and the self-energy's diagonal alone missed 16 measured band gaps by 0.2 eV on average (by 7% in the median) and by 0.4 at worst, and was too wide in 4 and too narrow in 12. It lay from 0.27 eV below to 0.70 eV above the 13 measured optical gaps, which excitons can lower, and differed from them by 9% in the median. Spin–orbit coupling was included in those tests."}, "notes": ["For the gap with spin–orbit coupling, each band edge is moved as the coupling moves it in r²SCAN."], "values": {"band_gap_eV": 1.61, "gap_type": "direct", "valence_top_at": "Γ", "conduction_bottom_at": "Γ", "least_direct_gap_eV": 1.61, "numerical_error_eV": 0.25, "quasiparticle_weight_at_valence_top": 0.76, "quasiparticle_weight_at_conduction_bottom": 0.79, "gap_between_the_same_states_in_r²SCAN_eV": 0.96, "gap_between_the_same_states_with_bare_exchange_eV": 6.7, "band_gap_with_spin_orbit_eV": 1.51, "least_direct_gap_with_spin_orbit_eV": 1.51}, "structure": {"cell": {"a": 12.958, "b": 6.262, "c": 6.096, "beta": 116.7}, "sites": [["Ag", "4c", 0.1103, 0, 0.8224], ["Ga", "4c", 0.1204, 0.469, 0.3841], ["Te", "2a", 0, 0.7094, 0], ["Te", "4c", 0.2462, 0.2209, 0.2574], ["S", "2b", 0, 0.276, 0.5]], "relaxed_in": "r²SCAN+rVV10", "starting_structure": "a calculated one, made by putting other elements into a structure from the Materials Project or the Crystallography Open Database and relaxing it with the learned potential PET-OMat"}, "ground_state": {"method": "r²SCAN+rVV10", "program": "dft", "energy_above_hull_meV_per_atom": 20, "band_gap_eV": 0.94, "band_gap_with_spin_orbit_eV": 0.83, "magnetic_order": "none"}, "notes_on_the_results": {"notes": ["G₀W₀ starts from r²SCAN without rVV10, whose gap on this structure is 0.96 eV.", "On 64 k-points, with the screening and the empty bands cut off at 100 eV, G₀W₀'s gap is an unconverged 1.43 eV between the final edge states. Extrapolating the mesh, from 32 and 64 points, changes that by +0.03 eV. The DFT code's own correction for the incomplete basis, taken from two further runs on that finer mesh, one without it and one with it and with the program's own choice of bands and screening cutoff, changes it by +0.15 eV. The numerical error is about ±0.25 eV, mostly from the basis. The basis's share of that error isn't measured for this crystal, but is taken as 40% of the correction, and at least 0.25 eV.", "The compact d levels of Ag converge very slowly with the basis in GW, so where they form a band edge, the gap rests on the DFT code's correction for that basis, and may be off by a few tenths of an eV.", "As is usual, this G₀W₀ takes only the self-energy's diagonal, and linearises the quasiparticle equation. The weights Z are from the runs without the basis correction.", "The DFT code gives the quasiparticle levels and their correction for the basis, and our own scripts extrapolate them in k-points and interpolate them onto a denser mesh of k-points."]}, "run_times": {"this_property": ["G₀W₀@r²SCAN quasiparticle energies with their ground state, 2 runs (8 atoms, 561 bands, 100 eV screening cutoff): 25 s (32 k-points) and 67 s (4×4×4 k-mesh) on 16 vCPUs.", "r²SCAN+rVV10 single point with band energies (8 atoms, 120 k-points, bands at 14 k-points): 14 s on 4 vCPUs (AMD EPYC 9R45).", "r²SCAN+rVV10 single point with band energies (8 atoms, 120 k-points, bands at 2 k-points): 3 s on one H100 GPU.", "G₀W₀@r²SCAN quasiparticle energies without the basis correction, with their ground state (8 atoms, 4×4×4 k-mesh, 561 bands, 100 eV screening cutoff): 4.6 min on 4 vCPUs (Intel Xeon).", "G₀W₀@r²SCAN quasiparticle energies with the basis correction, with their ground state (8 atoms, 4×4×4 k-mesh, 347 bands, 100 eV screening cutoff): 4.3 min on 4 vCPUs (Intel Xeon).", "r²SCAN single point, 2 runs (8 atoms): 10 s (48 k-points) and 20 s (180 k-points) on 4 vCPUs (AMD EPYC).", "r²SCAN single point with band energies, 2 runs (8 atoms, 120 k-points): 5 s (bands at 2 k-points) and 14 s (bands at 157 k-points) on 16 vCPUs (AMD EPYC).", "r²SCAN single point with band energies (8 atoms, 120 k-points, bands at 5 k-points): 17 s on 4 vCPUs (AMD EPYC).", "r²SCAN+SOC single point with band energies (8 atoms, 72 k-points, with a search for the band edges over many further k-points): 14 s on 16 vCPUs (AMD EPYC).", "Together these used 73 vCPU-minutes and 3 s of an H100."]}}